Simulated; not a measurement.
{"formula": "TeSe2", "space_group": "R-3m", "property": "point defect", "of": {"defect": "interstitial Te"}, "method": {"name": "DD-RSH-CAM supercell at one k-point, with the atoms held where r²SCAN+rVV10 left them after a search in PBEsol, and corrected for its size", "program": "VASP 6.6.1, with our DFT code for the band gap and the permittivities, and pydefect 0.10.1 for the correction", "known_error": "This sort of defect wasn't checked systematically, but donors' levels deeper than 0.1 eV were 0.4 eV from measured ones on average, and anion vacancies' 0.2 eV."}, "notes": ["Those differ slightly, which adds to the error of any difference between the runs, and can by itself fail a check.", "Only the nearest neighbours are listed, so longer bonds may be left out.", "A shallow level's depth isn't the hybrid's own, since the model takes its mass and permittivity from the study in r²SCAN.", "The remaining notes are on the crystal's structure and ground state.", "The ground state's two gaps alone don't show whether spin–orbit coupling has inverted the bands.", "With spin–orbit coupling a gap in r²SCAN+rVV10 is usually too narrow, unless the bands are inverted, so it needn't be nearer the real one than the gap without."], "caution": "Some of these results are doubtful; see the notes after them.", "structure": {"cell": {"a": 3.937, "c": 18.792}, "sites": [["Te", "3a", 0, 0, 0], ["Se", "6c", 0, 0, 0.2448]], "relaxed_in": "r²SCAN+rVV10", "starting_structure": "a calculated one from the Alexandria database"}, "values": {"host_band_gap_eV": 0.34, "stable_charges": [4, 3, 2, 1, 0], "further_charges_may_be_stable": true, "transition_levels": [{"charges": "+4/+3", "above_valence_band_eV": 0.32, "below_conduction_band_eV": 0.02, "kind": "shallow donor"}, {"charges": "+3/+2", "above_valence_band_eV": 0.34, "below_conduction_band_eV": 0.0, "kind": "shallow donor"}, {"charges": "+2/+1", "above_valence_band_eV": 0.34, "below_conduction_band_eV": 0.0, "kind": "shallow donor"}, {"charges": "+1/0", "above_valence_band_eV": 0.34, "below_conduction_band_eV": 0.0, "kind": "shallow donor"}]}, "ground_state": {"method": "r²SCAN+rVV10", "program": "our DFT code", "energy_above_hull_meV_per_atom": 19, "magnetic_order": "none"}, "notes_on_the_results": {"notes": ["Charges from +4 to 0 were calculated, in a supercell of 48 atoms whose images lie 11.0 Å apart. There, at one mean-value k-point, away from Γ, VASP relaxed 23 defect structures with PBEsol, and then, with r²SCAN+rVV10, the best at each charge that the defect held. A relaxation stops, often at its first step in the second functional, once it is predicted to gain under 4 meV more in the first or 8 meV in the second, and that gain is counted. One that runs out of steps may have up to 50 meV left. The size correction (after Kumagai and Oba) uses a static permittivity of 10 to 165 by axis, from our DFT code's perturbation theory with r²SCAN. That functional gives this crystal a direct gap of only 0.25 eV, so the permittivity is a rough one, from a coarse k-mesh that avoids the points of high symmetry.", "VASP then ran DD-RSH-CAM on three of the defect's structures and on the perfect cell, with the atoms held. Those are the states that were stable in r²SCAN or might become so, and the hybrid hasn't tested any other charge. The valence-band top is the perfect cell's highest level, moved by r²SCAN's step from its k-point to the true top, and the gap of 0.3 eV is DD-RSH-CAM's by our DFT code. These values leave out spin–orbit coupling, which narrows the ground state's gap by 0.12 eV. DD-RSH-CAM's share of exact exchange falls from 100% at short range to 5% at long range, which is the inverse of the crystal's electronic permittivity, and is half way between at 0.4 Å.", "As the Fermi level rises through the gap, the defect's charge goes from +4 to +3, then +2, then +1, then 0. (+4/+3) is shallow: no deeper state of its electron was found, and a hydrogen-like model with a calculated band mass of 0.12 free-electron masses binds it by roughly 0.016 eV. (+3/+2) is shallow: no deeper state of its electron was found, and a hydrogen-like model with a calculated band mass of 0.12 free-electron masses binds it by under 0.01 eV. (+2/+1) is shallow: no deeper state of its electron was found, and a hydrogen-like model with a calculated band mass of 0.12 free-electron masses binds it by under 0.01 eV. (+1/0) is shallow: no deeper state of its electron was found, and a hydrogen-like model with a calculated band mass of 0.12 free-electron masses binds it by under 0.01 eV. No negative state was found to be stable in the gap.", "Counting from the valence-band top, the study from r²SCAN+rVV10's energies, in HSE06's gap of 0.4 eV, has (+4/+3) shallow, about 0.016 eV from the conduction-band bottom by a hydrogen-like model; (+3/+2) shallow, under 0.01 eV from the conduction-band bottom by a hydrogen-like model; (+2/+1) shallow, under 0.01 eV from the conduction-band bottom by a hydrogen-like model; (+1/0) shallow, under 0.01 eV from the conduction-band bottom by a hydrogen-like model.", "At a charge of +4, it has 6 Se at 2.62 to 2.97 Å.", "No run was made at a negative charge, since the search stops where PBEsol shows no level of the defect's own for more electrons, so such a state isn't ruled out. The search stops at a charge of +4, though the defect has more electrons to lose. So a level may be missing where the Fermi level is low.", "The remaining notes are on the crystal's structure and ground state.", "The crystal lies 19 meV per atom above another structure of this formula, one from the Materials Project in space group C2, whose strongest bonds, judged by their lengths, form chains.", "In r²SCAN+rVV10, a gap as narrow as this crystal's is often half the real one, or less."]}, "run_times": {"this_property": ["Our DFT code, r²SCAN DFPT permittivity and Born charges with their ground state (3 atoms, 500 k-points, further k-points of its own for the field's response): 67 s on 4 vCPUs (AMD EPYC).", "Our DFT code, RPA@r²SCAN dielectric matrix at one q-point with its ground state (3 atoms, 4 k-points, 755 empty bands, 150 eV screening cutoff): 6 s on 4 vCPUs (AMD EPYC).", "Our DFT code, DD-RSH-CAM single point (3 atoms, 196 k-points): 21 s on 16 vCPUs (AMD EPYC).", "Our DFT code, DD-RSH-CAM's screened stand-in single point with band energies, 3 runs (3 atoms, 196 k-points, bands at 3 k-points): 31 to 41 s each on 16 vCPUs (AMD EPYC), summing to 1.7 min.", "Our DFT code, r²SCAN single point, 2 runs (3 atoms): 6 s (108 k-points) and 6 s (500 k-points) on 4 vCPUs (AMD EPYC).", "Our DFT code, r²SCAN single point with band energies, 5 runs (3 atoms, 256 k-points): from 5 s (bands at 15 k-points) to 9 s (bands at 156 k-points) on 4 vCPUs (AMD EPYC), summing to 31 s.", "Our DFT code, HSE06 single point with band energies, 2 runs (3 atoms, 196 k-points, bands at 3 k-points): 26 to 27 s each on 16 vCPUs (AMD EPYC).", "Our DFT code, r²SCAN DFPT permittivity and Born charges with their ground state (3 atoms, 108 k-points): 91 s on 4 vCPUs (AMD EPYC).", "Our DFT code, r²SCAN DFPT Γ-point phonons with their ground state (3 atoms, 108 k-points): 2.6 min on 4 vCPUs (AMD EPYC).", "pydefect, finite-size charge corrections, 25 runs: 2 to 4 s each on 4 vCPUs, summing to 85 s.", "Its runs, timed or not, include those on the perfect crystal, and the semilocal search for the defect's structures."]}}